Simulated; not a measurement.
{"series": "The ions of MF(CO)3, in the gas", "what_changes": "the central atom, M", "about": "These values are gathered from the members' own records, and the series may have further members that aren't given here. A pair of members is compared in the methods that have both. The methods disagree on it if two put it in opposite orders, each by more than any stated margin, and it's otherwise too close to tell if one is within that margin. Signs are counted likewise. A percentage is null where the mean size is within the margin. Agreement between methods doesn't show that they're right.", "quantities": [{"quantity": "the vertical ionisation energy, in eV", "methods_and_checks": ["Single points in PySCF, in a triple-zeta basis with diffuse functions (quadruple zeta for CCSD(T)), on ωB97X-D3(BJ) structures, with a shared spin–orbit shift and, unless the value is vertical, zero-point energy. A member may never have been made. The check that follows covers only the members that are marked as within it. On 24 measured vertical ionisation energies of transition metals' compounds (d⁰ and d¹⁰ halides and oxides, metallocenes and two carbonyls), ωB97M-V is off by a mean of 0.22 eV (2.3%), which passes the limit of 5% that was set beforehand, as do its trends."], "members": [{"member": "FeF(CO)3", "note": "The methods disagree on the spin of FeF(CO)3: the doublet is lower in r²SCAN-D4, by up to 0.13 eV. The relaxed FeF(CO)3 is taken as the quartet in every method. In the reference determinant of B2GP-PLYP-D3(BJ), FeF(CO)3 is a mixture of spins (⟨S²⟩ is 4.19, against 3.75 for a pure quartet), which makes B2GP-PLYP-D3(BJ) less sure.", "ωB97M-V": 8.05, "PBE0-D3(BJ)": 8.22, "r²SCAN-D4": 8.57, "B2GP-PLYP-D3(BJ)": 8.17, "CCSD(T)": 8.03}, {"member": "RuF(CO)3", "ωB97M-V": 9.16, "PBE0-D3(BJ)": 9.26, "r²SCAN-D4": 9.3, "B2GP-PLYP-D3(BJ)": 9.45, "CCSD(T)": 9.26}, {"member": "CoF(CO)3", "note": "The methods disagree on the spin of CoF(CO)3: the singlet is lower in B2GP-PLYP-D3(BJ), by up to 0.28 eV. The relaxed CoF(CO)3 is taken as the triplet in every method. In the reference determinant of B2GP-PLYP-D3(BJ), CoF(CO)3 is a mixture of spins (⟨S²⟩ is 2.27, against 2.00 for a pure triplet), which makes B2GP-PLYP-D3(BJ) less sure.", "ωB97M-V": 8.72, "PBE0-D3(BJ)": 8.85, "r²SCAN-D4": 9.18, "B2GP-PLYP-D3(BJ)": 9.12, "CCSD(T)": 8.87}, {"member": "RhF(CO)3", "ωB97M-V": 9.2, "PBE0-D3(BJ)": 9.25, "r²SCAN-D4": 9.32, "B2GP-PLYP-D3(BJ)": 9.48, "CCSD(T)": 9.33}, {"member": "IrF(CO)3", "ωB97M-V": 9.14, "PBE0-D3(BJ)": 9.25, "r²SCAN-D4": 9.32, "B2GP-PLYP-D3(BJ)": 9.43, "CCSD(T)": 9.31}], "agreement": {"margin": 0.05, "all methods": {"on_each_member's_sign": {"agree": 5, "disagree": 0}, "on_each_pair's_order": {"agree": 7, "disagree": 0, "too_close_to_tell": 3}}, "PBE0-D3(BJ) against ωB97M-V": {"on_each_member's_sign": {"agree": 5, "disagree": 0}, "on_each_pair's_order": {"agree": 7, "disagree": 0, "too_close_to_tell": 3}, "mean_difference": 0.112, "mean_absolute_difference_as_percent_of_the_mean_size": 1.3, "mean_absolute_difference_in_changes_between_members_as_percent_of_their_mean_size": 9.9}, "r²SCAN-D4 against ωB97M-V": {"on_each_member's_sign": {"agree": 5, "disagree": 0}, "on_each_pair's_order": {"agree": 7, "disagree": 0, "too_close_to_tell": 3}, "mean_difference": 0.284, "mean_absolute_difference_as_percent_of_the_mean_size": 3.2, "mean_absolute_difference_in_changes_between_members_as_percent_of_their_mean_size": 40.9}, "B2GP-PLYP-D3(BJ) against ωB97M-V": {"on_each_member's_sign": {"agree": 5, "disagree": 0}, "on_each_pair's_order": {"agree": 7, "disagree": 0, "too_close_to_tell": 3}, "mean_difference": 0.276, "mean_absolute_difference_as_percent_of_the_mean_size": 3.1, "mean_absolute_difference_in_changes_between_members_as_percent_of_their_mean_size": 20.8}, "CCSD(T) against ωB97M-V": {"on_each_member's_sign": {"agree": 5, "disagree": 0}, "on_each_pair's_order": {"agree": 7, "disagree": 0, "too_close_to_tell": 3}, "mean_difference": 0.106, "mean_absolute_difference_as_percent_of_the_mean_size": 1.3, "mean_absolute_difference_in_changes_between_members_as_percent_of_their_mean_size": 15.7}}}, {"quantity": "the adiabatic ionisation energy, in eV", "methods_and_checks": ["Single points in PySCF, in a triple-zeta basis with diffuse functions (quadruple zeta for CCSD(T)), on ωB97X-D3(BJ) structures, with a shared spin–orbit shift and, unless the value is vertical, zero-point energy. A member may never have been made. Each ion has the lowest form that any start reached. Other isomers weren't searched for, and may lie lower. The check that follows covers only the members that are marked as within it. On 23 measured adiabatic ionisation energies of transition metals' compounds (small oxides, carbonyls, Cp compounds and three monofluorides), ωB97M-V is off by a mean of 0.22 eV (2.9%), which passes the limit of 5% that was set beforehand, as do its trends."], "members": [{"member": "FeF(CO)3", "note": "The methods disagree on the spin of FeF(CO)3: the doublet is lower in r²SCAN-D4, by up to 0.13 eV. The relaxed FeF(CO)3 is taken as the quartet in every method. CCSD(T) is unsure, since its triples move it by 0.67 eV for this value. Its own record has more doubts.", "ωB97M-V": 7.37, "PBE0-D3(BJ)": 7.68, "r²SCAN-D4": 8.31, "B2GP-PLYP-D3(BJ)": 7.56, "CCSD(T)": 7.51}, {"member": "RuF(CO)3", "ωB97M-V": 8.07, "PBE0-D3(BJ)": 8.09, "r²SCAN-D4": 8.05, "B2GP-PLYP-D3(BJ)": 8.17, "CCSD(T)": 8.08}, {"member": "CoF(CO)3", "note": "The methods disagree on the spin of CoF(CO)3: the singlet is lower in B2GP-PLYP-D3(BJ), by up to 0.28 eV. The relaxed CoF(CO)3 is taken as the triplet in every method. The methods disagree on the spin of CoF(CO)3⁺: the doublet is lower in r²SCAN-D4, by up to 0.09 eV. The relaxed CoF(CO)3⁺ is taken as the quartet in every method. Its own record has more doubts.", "ωB97M-V": 8.0, "PBE0-D3(BJ)": 8.29, "r²SCAN-D4": 8.9, "B2GP-PLYP-D3(BJ)": 8.48, "CCSD(T)": 8.33}, {"member": "RhF(CO)3", "ωB97M-V": 8.91, "PBE0-D3(BJ)": 9.08, "r²SCAN-D4": 9.24, "B2GP-PLYP-D3(BJ)": 9.34, "CCSD(T)": 9.16}, {"member": "IrF(CO)3", "ωB97M-V": 8.9, "PBE0-D3(BJ)": 9.12, "r²SCAN-D4": 9.22, "B2GP-PLYP-D3(BJ)": 9.34, "CCSD(T)": 9.17}], "agreement": {"margin": 0.05, "all methods": {"on_each_member's_sign": {"agree": 5, "disagree": 0}, "on_each_pair's_order": {"agree": 7, "disagree": 2, "too_close_to_tell": 1}}, "PBE0-D3(BJ) against ωB97M-V": {"on_each_member's_sign": {"agree": 5, "disagree": 0}, "on_each_pair's_order": {"agree": 8, "disagree": 1, "too_close_to_tell": 1}, "mean_difference": 0.202, "mean_absolute_difference_as_percent_of_the_mean_size": 2.4, "mean_absolute_difference_in_changes_between_members_as_percent_of_their_mean_size": 17.6}, "r²SCAN-D4 against ωB97M-V": {"on_each_member's_sign": {"agree": 5, "disagree": 0}, "on_each_pair's_order": {"agree": 7, "disagree": 2, "too_close_to_tell": 1}, "mean_difference": 0.494, "mean_absolute_difference_as_percent_of_the_mean_size": 6.1, "mean_absolute_difference_in_changes_between_members_as_percent_of_their_mean_size": 62.8}, "B2GP-PLYP-D3(BJ) against ωB97M-V": {"on_each_member's_sign": {"agree": 5, "disagree": 0}, "on_each_pair's_order": {"agree": 8, "disagree": 1, "too_close_to_tell": 1}, "mean_difference": 0.328, "mean_absolute_difference_as_percent_of_the_mean_size": 4.0, "mean_absolute_difference_in_changes_between_members_as_percent_of_their_mean_size": 25.4}, "CCSD(T) against ωB97M-V": {"on_each_member's_sign": {"agree": 5, "disagree": 0}, "on_each_pair's_order": {"agree": 8, "disagree": 1, "too_close_to_tell": 1}, "mean_difference": 0.2, "mean_absolute_difference_as_percent_of_the_mean_size": 2.4, "mean_absolute_difference_in_changes_between_members_as_percent_of_their_mean_size": 19.3}}}, {"quantity": "the adiabatic electron affinity, in eV", "methods_and_checks": ["Single points in PySCF, in a triple-zeta basis with diffuse functions (quadruple zeta for CCSD(T)), on ωB97X-D3(BJ) structures, with a shared spin–orbit shift and, unless the value is vertical, zero-point energy. A member may never have been made. Each ion has the lowest form that any start reached. Other isomers weren't searched for, and may lie lower. The check that follows covers only the members that are marked as within it. On 36 measured adiabatic electron affinities of transition metals' compounds (mostly oxides and carbonyls, with only two halides), ωB97M-V is off by a mean of 0.20 eV (9.8%), which passes the limit of 12% that was set beforehand, as do its trends."], "members": [{"member": "FeF(CO)3", "note": "The methods disagree on the spin of FeF(CO)3: the doublet is lower in r²SCAN-D4, by up to 0.13 eV. The relaxed FeF(CO)3 is taken as the quartet in every method. ωB97M-V is 0.47 eV from CCSD(T) for this value, so the main value is unsure. Its own record has more doubts.", "ωB97M-V": 2.06, "PBE0-D3(BJ)": 2.42, "r²SCAN-D4": 2.94, "B2GP-PLYP-D3(BJ)": 2.06, "CCSD(T)": 2.54}, {"member": "RuF(CO)3", "note": "ωB97M-V is 0.39 eV from CCSD(T) for this value, so the main value is unsure.", "ωB97M-V": 2.41, "PBE0-D3(BJ)": 2.66, "r²SCAN-D4": 2.86, "B2GP-PLYP-D3(BJ)": 3.11, "CCSD(T)": 2.8}, {"member": "CoF(CO)3", "note": "The methods disagree on the spin of CoF(CO)3: the singlet is lower in B2GP-PLYP-D3(BJ), by up to 0.28 eV. The relaxed CoF(CO)3 is taken as the triplet in every method. ωB97M-V is 0.44 eV from CCSD(T) for this value, so the main value is unsure. Its own record has more doubts.", "ωB97M-V": 1.37, "PBE0-D3(BJ)": 1.63, "r²SCAN-D4": 2.14, "B2GP-PLYP-D3(BJ)": 1.38, "CCSD(T)": 1.81}, {"member": "RhF(CO)3", "ωB97M-V": 1.18, "PBE0-D3(BJ)": 1.41, "r²SCAN-D4": 1.63, "B2GP-PLYP-D3(BJ)": 1.45, "CCSD(T)": 1.25}, {"member": "IrF(CO)3", "ωB97M-V": 1.35, "PBE0-D3(BJ)": 1.57, "r²SCAN-D4": 1.69, "B2GP-PLYP-D3(BJ)": 1.41, "CCSD(T)": 1.34}], "agreement": {"margin": 0.05, "all methods": {"on_each_member's_sign": {"agree": 5, "disagree": 0}, "on_each_pair's_order": {"agree": 6, "disagree": 2, "too_close_to_tell": 2}}, "PBE0-D3(BJ) against ωB97M-V": {"on_each_member's_sign": {"agree": 5, "disagree": 0}, "on_each_pair's_order": {"agree": 9, "disagree": 0, "too_close_to_tell": 1}, "mean_difference": 0.264, "mean_absolute_difference_as_percent_of_the_mean_size": 15.8, "mean_absolute_difference_in_changes_between_members_as_percent_of_their_mean_size": 9.8}, "r²SCAN-D4 against ωB97M-V": {"on_each_member's_sign": {"agree": 5, "disagree": 0}, "on_each_pair's_order": {"agree": 8, "disagree": 1, "too_close_to_tell": 1}, "mean_difference": 0.578, "mean_absolute_difference_as_percent_of_the_mean_size": 34.5, "mean_absolute_difference_in_changes_between_members_as_percent_of_their_mean_size": 44.2}, "B2GP-PLYP-D3(BJ) against ωB97M-V": {"on_each_member's_sign": {"agree": 5, "disagree": 0}, "on_each_pair's_order": {"agree": 7, "disagree": 1, "too_close_to_tell": 2}, "mean_difference": 0.208, "mean_absolute_difference_as_percent_of_the_mean_size": 12.4, "mean_absolute_difference_in_changes_between_members_as_percent_of_their_mean_size": 52.4}, "CCSD(T) against ωB97M-V": {"on_each_member's_sign": {"agree": 5, "disagree": 0}, "on_each_pair's_order": {"agree": 9, "disagree": 0, "too_close_to_tell": 1}, "mean_difference": 0.274, "mean_absolute_difference_as_percent_of_the_mean_size": 16.6, "mean_absolute_difference_in_changes_between_members_as_percent_of_their_mean_size": 42.6}}}, {"quantity": "the peak of the total cross section for ionisation by electrons, in Å²", "methods_and_checks": ["The binary-encounter-Bethe (BEB) model, on PySCF's Hartree–Fock orbitals with its threshold moved to DFT's ionisation energy, or on G₀W₀'s levels from ωB97X-D3(BJ). Both have core potentials beyond Ne. On 1 measured peak cross section of a transition metal's compound, BEB on Hartree–Fock's levels is off by 0.30 Å² (2.0%), but that is too few to judge."], "members": [{"member": "FeF(CO)3", "note": "The methods disagree on the spin of FeF(CO)3: the doublet is lower in r²SCAN-D4, by up to 0.13 eV. The relaxed FeF(CO)3 is taken as the quartet in every method. In the reference determinant of B2GP-PLYP-D3(BJ), FeF(CO)3 is a mixture of spins (⟨S²⟩ is 4.19, against 3.75 for a pure quartet), which makes B2GP-PLYP-D3(BJ) less sure.", "BEB on Hartree–Fock's levels": 10.9, "BEB on G₀W₀'s levels": 14.1}, {"member": "RuF(CO)3", "BEB on Hartree–Fock's levels": 13.0, "BEB on G₀W₀'s levels": 15.8}, {"member": "CoF(CO)3", "note": "The methods disagree on the spin of CoF(CO)3: the singlet is lower in B2GP-PLYP-D3(BJ), by up to 0.28 eV. The relaxed CoF(CO)3 is taken as the triplet in every method. In the reference determinant of B2GP-PLYP-D3(BJ), CoF(CO)3 is a mixture of spins (⟨S²⟩ is 2.27, against 2.00 for a pure triplet), which makes B2GP-PLYP-D3(BJ) less sure.", "BEB on Hartree–Fock's levels": 10.6, "BEB on G₀W₀'s levels": 13.7}, {"member": "RhF(CO)3", "BEB on Hartree–Fock's levels": 13.1, "BEB on G₀W₀'s levels": 15.8}, {"member": "IrF(CO)3", "BEB on Hartree–Fock's levels": 13.5, "BEB on G₀W₀'s levels": 16.1}], "agreement": {"BEB on G₀W₀'s levels against BEB on Hartree–Fock's levels": {"on_each_member's_sign": {"agree": 5, "disagree": 0}, "on_each_pair's_order": {"agree": 9, "disagree": 0, "too_close_to_tell": 1}, "mean_difference": 2.88, "mean_absolute_difference_as_percent_of_the_mean_size": 23.6, "mean_absolute_difference_in_changes_between_members_as_percent_of_their_mean_size": 20.0}}}, {"quantity": "the mean static electronic polarisability, in Å³", "methods_and_checks": ["ωB97M-V without its VV10 term, in PySCF, with all electrons in x2c-TZVPPall and diffuse functions. The polarisability is the electronic part alone, from the dipole in small static fields. The check that follows covers only the members that are marked as within it. On 16 measured polarisabilities (of hydrides, halides, three metallocenes and OsO4), ωB97M-V is off by a mean of 0.31 Å³ (3.6%), which passes the limit of 6% that was set beforehand, as do its trends."], "members": [{"member": "FeF(CO)3", "note": "The methods disagree on the spin of FeF(CO)3: the doublet is lower in r²SCAN-D4, by up to 0.13 eV. The relaxed FeF(CO)3 is taken as the quartet in every method. In the reference determinant of B2GP-PLYP-D3(BJ), FeF(CO)3 is a mixture of spins (⟨S²⟩ is 4.19, against 3.75 for a pure quartet), which makes B2GP-PLYP-D3(BJ) less sure.", "ωB97M-V": 11.7}, {"member": "RuF(CO)3", "ωB97M-V": 12.0}, {"member": "CoF(CO)3", "note": "The methods disagree on the spin of CoF(CO)3: the singlet is lower in B2GP-PLYP-D3(BJ), by up to 0.28 eV. The relaxed CoF(CO)3 is taken as the triplet in every method. In the reference determinant of B2GP-PLYP-D3(BJ), CoF(CO)3 is a mixture of spins (⟨S²⟩ is 2.27, against 2.00 for a pure triplet), which makes B2GP-PLYP-D3(BJ) less sure.", "ωB97M-V": 10.5}, {"member": "RhF(CO)3", "ωB97M-V": 11.5}, {"member": "IrF(CO)3", "ωB97M-V": 12.1}]}]}